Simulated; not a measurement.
{"formula": "Ca2PdCu3Ge4", "space_group": "P-4m2", "property": "electric field gradients and quadrupole couplings", "method": {"name": "r²SCAN", "program": "our DFT code", "known_error": "In our tests on 74 crystals, 83 quadrupole couplings of various elements lay typically 10% from the measured ones, and within 25% four times in five, though small ones can be far off."}, "notes": ["The gradients are for atoms at rest. Vzz is the tensor's principal value of largest size. A coupling is the size of eQVzz/h, for the isotope's tabulated quadrupole moment Q (Stone, IAEA, INDC(NDS)-0833, 2021). A site's number counts its element's sites in the structure's order.", "The gradient at Pd is what is left of large parts that cancel. In our repeats of gradients over 0.3 × 10²¹ V/m² that passed our other checks, our DFT code's and VASP's sizes differed by over a quarter at 3 of 36 sites of Pd and 12 of 55 of Pt."], "caution": "Some of these results are doubtful; see the notes after them.", "structure": {"cell": {"a": 4.188, "c": 10.066}, "sites": [["Ca", "2g", 0, 0.5, 0.2497], ["Pd", "1a", 0, 0, 0], ["Cu", "1b", 0.5, 0.5, 0], ["Cu", "2g", 0, 0.5, 0.6306], ["Ge", "1c", 0.5, 0.5, 0.5], ["Ge", "1d", 0, 0, 0.5], ["Ge", "2g", 0, 0.5, 0.8678]], "relaxed_in": "r²SCAN", "starting_structure": "a calculated one from the Alexandria database"}, "values": {"sites": {"Ca": {"Vzz_1e21_V_per_m2": 0.61, "asymmetry": 0.39, "isotope": "43Ca", "quadrupole_coupling_size_MHz": 0.604, "highest_NQR_line_MHz": 0.128}, "Pd": {"Vzz_1e21_V_per_m2": 2.01, "asymmetry": 0.0, "isotope": "105Pd", "quadrupole_coupling_size_MHz": 32.1, "highest_NQR_line_MHz": 9.62}, "Cu1": {"Vzz_1e21_V_per_m2": 0.86, "asymmetry": 0.0, "Vzz_axis": "along c", "isotope": "63Cu", "quadrupole_coupling_size_MHz": 4.55, "highest_NQR_line_MHz": 2.28}, "Cu2": {"Vzz_1e21_V_per_m2": -0.57, "asymmetry": 0.23, "Vzz_axis": "along c (towards a neighbouring Ge)", "isotope": "63Cu", "quadrupole_coupling_size_MHz": 3.06, "highest_NQR_line_MHz": 1.54}, "Ge1": {"Vzz_1e21_V_per_m2": -10.3, "asymmetry": 0.0, "isotope": "73Ge", "quadrupole_coupling_size_MHz": 48.9, "highest_NQR_line_MHz": 8.15}, "Ge2": {"Vzz_1e21_V_per_m2": -10.1, "asymmetry": 0.0, "isotope": "73Ge", "quadrupole_coupling_size_MHz": 47.7, "highest_NQR_line_MHz": 7.95}, "Ge3": {"Vzz_1e21_V_per_m2": 0.43, "asymmetry": 0.08, "isotope": "73Ge", "quadrupole_coupling_size_MHz": 2.04, "highest_NQR_line_MHz": 0.339}}}, "ground_state": {"method": "r²SCAN", "program": "our DFT code", "energy_above_hull_meV_per_atom": 49, "magnetic_order": "none"}, "notes_on_the_results": {"notes": ["At Cu1, a coarser mesh of k-points changes the gradient by 5%.", "By Löwdin's projections, Cu1's d orbitals hold 9.70 electrons, and dxy + dx²−y² − (dxz + dyz)/2 − dz² is 0.00, with z along the axis of Vzz; Cu2's d orbitals hold 9.68 electrons, and dxy + dx²−y² − (dxz + dyz)/2 − dz² is −0.01, with z along the axis of Vzz. These counts move charge from anions to cations, so they compare only between sites with like neighbours, and to about 0.03 electron. A positive imbalance makes Vzz more positive, but uneven p orbitals, which aren't counted, often outweigh it.", "At Ca, Pd, Ge1, Ge2 and Ge3, a coarser mesh of k-points may change the gradient by up to a quarter, or by 0.04 × 10²¹ V/m² where it is small."]}, "run_times": {"this_property": ["Our DFT code, r²SCAN single point with electric field gradients (10 atoms, 2,250 k-points): 41 s on 16 vCPUs (AMD EPYC).", "Our DFT code, r²SCAN single point with electric field gradients (10 atoms, 1,024 k-points): 77 s on 4 vCPUs (AMD EPYC).", "Our DFT code, r²SCAN single point (10 atoms, 486 k-points): 57 s on 4 vCPUs (AMD EPYC).", "Together these used 20 vCPU-minutes."]}}